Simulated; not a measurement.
{"formula": "Sc4AlC2Bi", "space_group": "P-6m2", "property": "optical response and colour of a metal", "method": {"name": "r²SCAN", "program": "dft", "known_error": "In our tests on 21 metals, its reflectance near 633 nm missed the measured one by 4 percentage points in the median, but by 19 to 28 in copper, TiN and AuAl₂, and in an earlier test by 38 in VN."}, "notes": ["The spectrum is that of independent particles, without local fields or spin–orbit coupling. The free electrons' damping isn't calculated, but taken as 0.1 eV. The transitions between bands are smeared by 0.1 eV, and their lifetimes, which would smooth peaks and dips, are left out.", "A reflectance is a flat surface's at normal incidence, and the colour is that of its mirror reflection in daylight. They and ε are means over polarisations. The film is free-standing and has that mean ε, and the sunlight is AM1.5G. The sphere is far smaller than the wavelength, and a value for a range is a mean over photon energy. The dip is the lowest clear local minimum from 390 to 750 nm, and its place is only rough.", "The lowest plasmon is taken as the first energy at which ε₁ rises through zero with an ε₂ under 2, or under 5 if that zero is sharp. The strongest peak of energy loss can lie far higher. Over 8 eV ε₁ often grazes zero, so the plasmon can be many eV wide, and another zero could have counted. Its energy hasn't been tested against measurement."], "values": {"unscreened_plasma_energy_of_free_electrons_eV": 4.27, "least_unscreened_plasma_energy_over_polarisations_eV": 0.54, "polarisation_of_plasmon_and_onset": "across c", "lowest_plasmon_eV": 13.83, "interband_onset_eV": null, "reflectance_percent": {"450 nm": 40, "550 nm": 48, "633 nm": 49, "650 nm": 50}, "permittivity_at_633_nm": {"ε1": 0.0, "ε2": 14}, "dip_in_reflectance": {"wavelength_nm": 410, "reflectance_percent": 36}, "interband_ε2": {"0.5 eV": 14, "0.75 eV": 40, "1 eV": 28, "1.25 eV": 16, "1.5 eV": 13, "2 eV": 13, "3 eV": 8.3, "5 eV": 7.8}, "plasmonic_quality_−ε1/ε2_at_633_nm": 0.0, "colour_CIELAB": {"L*": 75, "a*": -2, "b*": 8, "C*": 9}, "sunlight_absorbed_by_an_opaque_piece_percent": 47, "daylight_through_a_10_nm_film_percent": 37, "width_of_hyperbolic_range_eV": 0.28, "absorption_of_a_small_sphere_in_water_um2_per_um3": {"400 to 700 nm": 19, "700 to 1350 nm": 6.2}, "mean_interband_ε2_from_800_to_2500_nm": 24}, "structure": {"cell": {"a": 3.382, "c": 14.751}, "sites": [["Sc", "2g", 0, 0, 0.3279], ["Sc", "2h", "1/3", "2/3", 0.1638], ["Al", "1a", 0, 0, 0], ["C", "2i", "2/3", "1/3", 0.2511], ["Bi", "1d", "1/3", "2/3", 0.5]], "relaxed_in": "r²SCAN", "starting_structure": "a calculated one from the Open Quantum Materials Database"}, "ground_state": {"method": "r²SCAN", "program": "dft", "energy_above_hull_meV_per_atom": 78, "magnetic_order": "none"}, "notes_on_the_results": {"notes": ["The free electrons' plasma energy is 4.27 eV (5.2 across c and 0.5 along c). The plasmon is given for light polarised across c, where the crystal conducts best. That polarisation's ε₁ first rises through zero at 0.70 eV, but with an ε₂ of 40 that is too damped to count as a plasmon. The lowest zero that is sharp, or has little loss, is the plasmon at 13.83 eV.", "Up to 8 eV, the mean ε₂ of the transitions between bands has local peaks of 52 at 0.8 eV and 11 at 4.2 eV. For light polarised across c, the ε₂ of the transitions between bands is already over 1 at 0.3 eV, the lowest energy that is looked at, so no onset is given. A clear window, in which it stays under 1 just above the plasmon, is looked for only where the plasmon lies under 5 eV.", "At 633 nm, by axis, ε is −3.7 + 15i across c and 7.3 + 12i along c. Depending on the polarisation, it reflects 54% across c and 39% along c, a contrast of 15 points.", "Between 0.5 and 5 eV, a small sphere of it in water absorbs with its most prominent peak at 2.89 eV, where its cross-section for each volume is 25 μm² per μm³ and ε is 0.06 + 8.9i for the polarisation that absorbs most. By 5 eV that cross-section has risen further, to 72. The sphere's plasmon needs ε₁ near −3.5 and a small ε₂.", "From 0.3 eV, the lowest energy that is looked at, to 0.58 eV the crystal is hyperbolic: ε₁ is negative for one polarisation and positive for another, and in both larger in size than ε₂. The loss matters least at 0.36 eV, where ε is −163 + 63i across c and 27 + 14i along c. Its upper end is set by the negative ε₁, and just beyond it ε is −30 + 31i across c."]}, "run_times": {"this_property": ["r²SCAN single point with independent-particle optics (8 atoms, 507 k-points, 101 bands, k·p interpolation between the k-points): 66 s on 4 vCPUs (Intel Xeon)."]}}